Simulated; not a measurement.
{"formula": "BaAuPuTe3", "space_group": "Cmcm", "property": "Mössbauer parameters", "of": {"nucleus": "197Au"}, "method": {"name": "r²SCAN+rVV10", "program": "dft", "known_error": "Those of linear gold(I) were 11 to 38% too small, and those of square-planar gold(III) up to 1.9 mm/s off, most of all where the measured one is near zero. These runs use the DFT code's usual PAW data, as the ground state did."}, "notes": ["The hyperfine field rests on the calculated magnetic order, leaves out its orbital and dipolar parts, which can be as large, and isn't given as a value. It has hardly been tested at this nucleus, and may be several times off.", "Spin–orbit coupling is left out, which can move the gradients at and beside Au, Pu and Te. In our tests it moved some heavy elements' by next to nothing, and Bi's in Bi₂Se₃ by over half.", "The gradients are those of the magnetic state, whose order, uneven filling of the orbitals or slight distortion can give a site a gradient or an asymmetry that the structure's symmetry forbids.", "The remaining notes are on the crystal's structure and ground state.", "A partly filled 5f shell has several states in r²SCAN, and a calculation can end in one that is up to 0.1 eV per atom above the lowest, with another gap and another ranking of the magnetic orders.", "Without spin–orbit coupling, a narrow gap in r²SCAN+rVV10 of a compound of Sb, Te, Hg or Tl can be too wide as well as too narrow.", "r²SCAN+rVV10 can choose the wrong magnetic order, or give one to a crystal that really has none."], "caution": "The crystal's structure or ground state is in some doubt; see the notes after the results.", "structure": {"cell": {"a": 4.484, "b": 15.072, "c": 11.474}, "sites": [["Ba", "4c", 0, 0.2437, 0.25], ["Au", "4c", 0, 0.535, 0.25], ["Pu", "4a", 0, 0, 0], ["Te", "4c", 0, 0.9202, 0.25], ["Te", "8f", 0, 0.3584, 0.5545]], "relaxed_in": "r²SCAN+rVV10", "starting_structure": "a calculated one from the Alexandria database"}, "values": {"sites": {"Au": {"isomer_shift_mm_per_s": null, "quadrupole_splitting_mm_per_s": -0.72, "Vzz_1e21_V_per_m2": -6.2, "asymmetry": 0.78, "Vzz_axis": "along c", "contact_hyperfine_field_T": null}}}, "ground_state": {"method": "r²SCAN+rVV10", "program": "dft", "energy_above_hull_meV_per_atom": 0, "magnetic_order": "ferromagnetic", "kind_of_order_is_decided_in_this_method": false}, "notes_on_the_results": {"notes": ["The parameters are for atoms at rest. Velocities are for the γ ray of 77.3 keV. The splitting has the sign of eQVzz, for the ground level's tabulated quadrupole moment Q of +547 mb (Stone, IAEA, INDC(NDS)-0833, 2021).", "At Au the isomer shift comes out as −0.57 mm/s.", "At Au the calculation gives a contact hyperfine field of −1.2 T, counted as positive along the crystal's net spin moment.", "By Löwdin's projections in the DFT code, Au's d orbitals hold 9.74 electrons, and dxy + dx²−y² − (dxz + dyz)/2 − dz² is +0.02, with z along the axis of Vzz. These counts move charge from anions to cations, so they compare only between sites with like neighbours, and to about 0.03 electron. A positive imbalance makes Vzz more positive, but uneven p orbitals, which aren't counted, often outweigh it.", "The isomer shift is against a source in Pt, from the density at the nucleus by a straight line that is fitted to the measured shifts of 12 sites. It misses those by nearly a fifth of their range, so the shift isn't given as a value.", "The remaining notes are on the crystal's structure and ground state.", "The ground state's moments on plutonium are the spins alone, without the orbital moments that spin–orbit coupling brings. The real moments on plutonium, and their order, may be quite different, or they may vanish.", "The magnetic order is undecided, since the lowest states are too close to rank with confidence.", "The gap depends on the order: in r²SCAN+rVV10 and on the same k-points, another state, with opposed spins and no net moment, has a gap that is 0.12 eV wider."]}, "run_times": {"this_property": ["r²SCAN+rVV10 single point with electric field gradients (12 atoms, 160 k-points, spin-polarised): 3.9 min on 4 vCPUs (Intel Xeon).", "r²SCAN+rVV10 single point (12 atoms, 160 k-points, spin-polarised): 65 s on 16 vCPUs (AMD EPYC).", "Together these used 33 vCPU-minutes."]}}